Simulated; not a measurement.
{"material": "amorphous Mg₀.₆P₀.₄O₁.₆ on Si", "family": "amorphous insulators on silicon, germanium and other cubic channels", "design": {"channel": "Si", "host": "Mg", "guest": "P", "share": 0.4, "nitrogen": 0}, "what": "one cell of amorphous Mg₀.₆P₀.₄O₁.₆", "formula": "Mg27O72P18", "method": "Quenched from the melt with the learned potential PET-MAD, which also gave the vibrations, and relaxed with its cell in r²SCAN (our DFT code). The gap with vibrations is from one snapshot, so its difference from the gap at rest is noisy. A gap is at Γ. It passes over one filled level for every 20 anions, and up to as many empty ones that are spread over fewer than ten atoms. The optical permittivity is from r²SCAN in VASP.", "check_against_measurements": {"summary": "This method failed its check, against internal photoemission from one group on 12 channels and photoemission from seven groups on silicon. Between channels, a change in the insulator's conduction edge over the channel's valence edge was 0.68 eV off (root mean square), where 0.5 was allowed and predicting no change gives 0.70. A change of insulator was 0.69 eV off for electrons, against 0.64, and 0.87 for holes, against 0.92. Without silica, both were about twice as far off as predicting no change. Against internal photoemission, the conduction edges of insulators other than silica lay 0.5 eV too low on silicon, on average, and 0.5 eV too high on germanium. Barriers for holes were 0.7 eV too high on average, and Al₂O₃'s and HfO₂'s on silicon 0.9 to 2.3 eV too high. Nine of the alloy channels weren't compared, SiGe among them. The channel's gap, which the barrier for electrons subtracts, is unchecked, as are the density, the permittivity and the bonds.", "properties": {}}, "caveats": ["By our own rule, a cell is partly crystallised if its cations' strongest Bragg peak is over half a perfect crystal's. Glassy ones have 0.15 to 0.4 of it, and some lie between.", "The hybrid's gaps of these glasses can miss those of real films by about 2 eV either way. Silica's is 9.9 eV against a measured 8.9 (Afanas'ev and Stesmans, 2000)."], "quench_ps": 13.8, "partly_crystallised": false, "density_g_cm3": 2.488, "optical_permittivity_zz": 2.262, "gap_ev": {"r2scan": 4.858, "hse06": 5.98, "dielectric_dependent_pbe0": 8.692, "dielectric_dependent_pbe0_with_vibrations": 8.454}, "cations": {"Mg": {"anions_around": 4.556, "median_bond_angstrom": 2.002}, "P": {"anions_around": 4.0, "median_bond_angstrom": 1.538}}, "largest_force_left_ev_angstrom": 0.023, "structure_from_learned_potential": {"lattice_angstrom": [[11.676, 0.0, 0.0], [0.0, 11.676, 0.0], [0.0, 0.0, 11.676]], "sites_fractional": [["O", 0.4669, 0.1996, 0.7019], ["O", 0.2827, 0.5037, 0.5659], ["O", 0.9219, 0.9911, 0.3232], ["O", 0.1443, 0.8898, 0.2457], ["O", 0.0572, 0.7094, 0.6159], ["O", 0.2116, 0.5416, 0.1565], ["O", 0.988, 0.6067, 0.9975], ["P", 0.9557, 0.6955, 0.9034], ["O", 0.689, 0.4641, 0.6939], ["O", 0.7574, 0.1245, 0.2816], ["O", 0.343, 0.1839, 0.8778], ["O", 0.2801, 0.8751, 0.0759], ["O", 0.7015, 0.9769, 0.9466], ["O", 0.3571, 0.8174, 0.8516], ["Mg", 0.3325, 0.2663, 0.5951], ["O", 0.334, 0.6152, 0.9957], ["P", 0.8364, 0.8909, 0.5958], ["Mg", 0.4367, 0.5121, 0.489], ["O", 0.8589, 0.7744, 0.9507], ["P", 0.0866, 0.8302, 0.5903], ["O", 0.9477, 0.7338, 0.2251], ["P", 0.257, 0.575, 0.2852], ["P", 0.5073, 0.2682, 0.3994], ["Mg", 0.7394, 0.2705, 0.3687], ["P", 0.2378, 0.95, 0.1713], ["O", 0.7987, 0.3598, 0.1079], ["Mg", 0.0282, 0.4401, 0.9734], ["O", 0.179, 0.2916, 0.5008], ["O", 0.9921, 0.444, 0.1468], ["Mg", 0.464, 0.4065, 0.2211], ["Mg", 0.6957, 0.4916, 0.0712], ["Mg", 0.9392, 0.6018, 0.6348], ["O", 0.5894, 0.3449, 0.328], ["O", 0.7954, 0.8289, 0.7008], ["P", 0.1096, 0.1819, 0.4785], ["P", 0.9463, 0.2645, 0.8375], ["Mg", 0.9175, 0.3374, 0.5674], ["O", 0.0062, 0.4667, 0.5825], ["O", 0.8718, 0.3626, 0.3115], ["O", 0.6037, 0.5301, 0.5019], ["P", 0.6057, 0.6636, 0.1913], ["O", 0.1427, 0.1326, 0.3608], ["Mg", 0.0405, 0.0951, 0.2159], ["O", 0.7351, 0.9137, 0.2255], ["O", 0.1449, 0.5564, 0.3501], ["Mg", 0.1386, 0.463, 0.4934], ["O", 0.5723, 0.8236, 0.5218], ["O", 0.2732, 0.37, 0.7281], ["O", 0.4287, 0.9637, 0.702], ["P", 0.4499, 0.8488, 0.7633], ["Mg", 0.7895, 0.5034, 0.8247], ["Mg", 0.8193, 0.1774, 0.0546], ["Mg", 0.6912, 0.7088, 0.4656], ["O", 0.5665, 0.8305, 0.8122], ["O", 0.4212, 0.6753, 0.4685], ["O", 0.5208, 0.9919, 0.0631], ["O", 0.3618, 0.8754, 0.4953], ["P", 0.4494, 0.7826, 0.5308], ["O", 0.375, 0.4181, 0.0827], ["O", 0.0699, 0.2734, 0.8832], ["Mg", 0.7295, 0.8469, 0.8523], ["Mg", 0.0286, 0.6044, 0.1758], ["O", 0.8772, 0.1766, 0.9004], ["O", 0.1284, 0.0937, 0.5769], ["O", 0.8058, 0.0169, 0.5904], ["O", 0.0602, 0.7616, 0.8668], ["Mg", 0.5652, 0.9068, 0.1954], ["Mg", 0.9557, 0.0922, 0.6191], ["O", 0.5801, 0.1734, 0.4544], ["O", 0.904, 0.3894, 0.8603], ["O", 0.4344, 0.511, 0.7102], ["O", 0.4477, 0.3406, 0.4925], ["O", 0.1987, 0.4449, 0.9695], ["P", 0.607, 0.0563, 0.9883], ["O", 0.9035, 0.6254, 0.8017], ["Mg", 0.0013, 0.8438, 0.3303], ["O", 0.8284, 0.8195, 0.4877], ["P", 0.9064, 0.3518, 0.1874], ["O", 0.6625, 0.5201, 0.9188], ["O", 0.759, 0.3725, 0.5163], ["P", 0.3047, 0.4968, 0.6972], ["O", 0.5164, 0.3138, 0.876], ["O", 0.3525, 0.4931, 0.3209], ["O", 0.7918, 0.5889, 0.5534], ["P", 0.4638, 0.2039, 0.8346], ["O", 0.5405, 0.0971, 0.8737], ["Mg", 0.5557, 0.4599, 0.8112], ["O", 0.1834, 0.8699, 0.6688], ["O", 0.6546, 0.1609, 0.0468], ["Mg", 0.2085, 0.7427, 0.7957], ["O", 0.5236, 0.7528, 0.1329], ["Mg", 0.2812, 0.9929, 0.6017], ["O", 0.961, 0.2353, 0.1579], ["O", 0.1154, 0.8479, 0.4635], ["O", 0.2926, 0.6976, 0.2757], ["O", 0.4247, 0.7563, 0.6641], ["O", 0.9791, 0.912, 0.6174], ["O", 0.9788, 0.2039, 0.4831], ["Mg", 0.2313, 0.3025, 0.8762], ["Mg", 0.5048, 0.0848, 0.5854], ["P", 0.2888, 0.5051, 0.0443], ["Mg", 0.3927, 0.7717, 0.0182], ["O", 0.7203, 0.6608, 0.1246], ["Mg", 0.3148, 0.1114, 0.35], ["O", 0.3538, 0.1135, 0.5155], ["O", 0.3382, 0.964, 0.2648], ["P", 0.7083, 0.4856, 0.5647], ["O", 0.6236, 0.7066, 0.312], ["O", 0.9404, 0.2372, 0.7075], ["O", 0.418, 0.2342, 0.3076], ["P", 0.8192, 0.0172, 0.2426], ["Mg", 0.2626, 0.8329, 0.3646], ["O", 0.5637, 0.539, 0.1785], ["O", 0.8807, 0.0316, 0.1258], ["Mg", 0.8314, 0.7891, 0.1246], ["O", 0.2337, 0.5831, 0.7614], ["O", 0.1895, 0.0663, 0.1387]]}, "structure_after_r2scan": {"lattice_angstrom": [[11.438, 0.552, -0.369], [0.552, 11.719, 0.119], [-0.369, 0.119, 11.822]], "sites_fractional": [["O", 0.4751, 0.1789, 0.6978], ["O", 0.2654, 0.503, 0.5548], ["O", 0.9205, 0.9818, 0.3426], ["O", 0.1545, 0.9163, 0.2496], ["O", 0.0489, 0.7078, 0.6028], ["O", 0.2072, 0.5307, 0.1492], ["O", 0.004, 0.5997, 0.9882], ["P", 0.961, 0.6917, 0.8956], ["O", 0.6945, 0.4694, 0.687], ["O", 0.7693, 0.1441, 0.2847], ["O", 0.3661, 0.1835, 0.8768], ["O", 0.2729, 0.8985, 0.0738], ["O", 0.7075, 0.9405, 0.9843], ["O", 0.3584, 0.8091, 0.8504], ["Mg", 0.3352, 0.2592, 0.5884], ["O", 0.3021, 0.6306, 0.9933], ["P", 0.8297, 0.9037, 0.596], ["Mg", 0.4272, 0.5079, 0.4938], ["O", 0.8634, 0.7721, 0.9438], ["P", 0.0845, 0.8236, 0.5781], ["O", 0.9477, 0.7491, 0.2004], ["P", 0.2409, 0.5663, 0.2787], ["P", 0.5065, 0.2552, 0.4021], ["Mg", 0.7626, 0.284, 0.3731], ["P", 0.255, 0.9615, 0.1808], ["O", 0.7895, 0.3612, 0.1076], ["Mg", 0.0395, 0.4309, 0.9757], ["O", 0.163, 0.2891, 0.5057], ["O", 0.9832, 0.443, 0.1357], ["Mg", 0.4856, 0.4292, 0.2306], ["Mg", 0.6923, 0.5062, 0.0629], ["Mg", 0.9344, 0.6094, 0.6353], ["O", 0.5895, 0.3299, 0.3387], ["O", 0.8035, 0.8476, 0.7058], ["P", 0.0966, 0.1829, 0.4862], ["P", 0.9547, 0.2601, 0.8512], ["Mg", 0.923, 0.3418, 0.595], ["O", 0.005, 0.4683, 0.5936], ["O", 0.8795, 0.3774, 0.3058], ["O", 0.5931, 0.5303, 0.4908], ["P", 0.6107, 0.6795, 0.1872], ["O", 0.128, 0.1319, 0.3731], ["Mg", 0.0457, 0.088, 0.2272], ["O", 0.7249, 0.939, 0.2332], ["O", 0.1315, 0.5348, 0.3342], ["Mg", 0.118, 0.4603, 0.4858], ["O", 0.564, 0.8109, 0.5288], ["O", 0.2776, 0.3649, 0.7179], ["O", 0.4223, 0.9541, 0.7071], ["P", 0.4501, 0.8374, 0.767], ["Mg", 0.7872, 0.5137, 0.8233], ["Mg", 0.8224, 0.1813, 0.0644], ["Mg", 0.6922, 0.7235, 0.4587], ["O", 0.5727, 0.8134, 0.8169], ["O", 0.3997, 0.6817, 0.4683], ["O", 0.5157, 0.999, 0.0676], ["O", 0.352, 0.881, 0.5017], ["P", 0.4405, 0.7787, 0.5378], ["O", 0.4015, 0.4443, 0.0834], ["O", 0.0843, 0.2692, 0.893], ["Mg", 0.731, 0.8509, 0.8486], ["Mg", 0.0139, 0.6042, 0.1612], ["O", 0.8949, 0.1772, 0.9197], ["O", 0.1218, 0.0941, 0.5863], ["O", 0.7922, 0.0313, 0.5917], ["O", 0.0598, 0.7541, 0.8554], ["Mg", 0.5438, 0.9135, 0.211], ["Mg", 0.9473, 0.0936, 0.6209], ["O", 0.5778, 0.1523, 0.4611], ["O", 0.9044, 0.3871, 0.8656], ["O", 0.4358, 0.4943, 0.6858], ["O", 0.4454, 0.3328, 0.4909], ["O", 0.2135, 0.4397, 0.9656], ["P", 0.6133, 0.0409, 0.0025], ["O", 0.901, 0.6253, 0.7973], ["Mg", 0.0158, 0.8421, 0.3073], ["O", 0.8077, 0.8321, 0.4946], ["P", 0.9061, 0.3551, 0.1844], ["O", 0.6555, 0.52, 0.9086], ["O", 0.7679, 0.3795, 0.5159], ["P", 0.3018, 0.4891, 0.6833], ["O", 0.5427, 0.2957, 0.8585], ["O", 0.3559, 0.499, 0.3207], ["O", 0.7815, 0.5947, 0.5493], ["P", 0.484, 0.19, 0.8274], ["O", 0.565, 0.0762, 0.873], ["Mg", 0.5642, 0.4448, 0.7973], ["O", 0.1835, 0.8561, 0.6604], ["O", 0.6631, 0.1446, 0.05], ["Mg", 0.2116, 0.7339, 0.7936], ["O", 0.5085, 0.7598, 0.1288], ["Mg", 0.2732, 0.9923, 0.6037], ["O", 0.9667, 0.2354, 0.1645], ["O", 0.1153, 0.8362, 0.4549], ["O", 0.2462, 0.6933, 0.2699], ["O", 0.427, 0.7465, 0.6681], ["O", 0.9756, 0.9162, 0.6022], ["O", 0.9614, 0.2128, 0.4916], ["Mg", 0.2434, 0.3036, 0.8678], ["Mg", 0.5061, 0.0661, 0.5804], ["P", 0.2897, 0.5125, 0.0409], ["Mg", 0.3743, 0.7758, 0.0175], ["O", 0.719, 0.6776, 0.1161], ["Mg", 0.3065, 0.1156, 0.3463], ["O", 0.3455, 0.108, 0.5149], ["O", 0.3669, 0.9422, 0.2688], ["P", 0.7056, 0.4917, 0.5589], ["O", 0.6291, 0.734, 0.3023], ["O", 0.9432, 0.2291, 0.7239], ["O", 0.4142, 0.2261, 0.3103], ["P", 0.8188, 0.0245, 0.2557], ["Mg", 0.2707, 0.8169, 0.3698], ["O", 0.5854, 0.5523, 0.191], ["O", 0.8877, 0.0297, 0.1443], ["Mg", 0.8168, 0.824, 0.1041], ["O", 0.24, 0.5768, 0.7547], ["O", 0.219, 0.0903, 0.1739]]}, "run_times": ["r²SCAN and HSE06 on the channel's crystal in our DFT code (8 atoms): 26 s on 16 vCPUs (Intel Xeon).", "melt, quench and vibrations of the glass with PET-MAD, 6 runs (117 atoms): 2,552 to 2,746 s each on 4 vCPUs (AMD EPYC).", "r²SCAN relaxation of the glass in our DFT code, 6 runs (117 atoms): 123 to 1,277 s each on 16 vCPUs (AMD EPYC, Intel Xeon).", "levels of the glass in our DFT code, once with HSE06 and twice with dielectric-dependent PBE0, 6 runs (117 atoms): 252 to 378 s each on 16 vCPUs (AMD EPYC, Intel Xeon).", "melt and quench of the insulator on the channel with PET-MAD, 10 runs (234 atoms): 1,162 to 1,395 s each on 16 vCPUs (AMD EPYC, Intel Xeon).", "r²SCAN relaxation of the stack in our DFT code, 10 runs (234 atoms): 150 to 381 s each on 16 vCPUs (Intel Xeon)."]}